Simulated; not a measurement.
{"formula": "Rb2TiBr4F2", "space_group": "I4/mmm", "property": "band gap", "method": {"name": "HSE06, without phonons or spin–orbit coupling, but for the values that name the coupling", "program": "dft", "known_error": "We have no test on such crystals, and in our tests on other compounds of early transition metals HSE06 was usually wider than the measured gap, mostly an edge of absorption, by 0.4 to 1.0 eV."}, "notes": ["Coordinates of k are in the reciprocal axes of the conventional cell."], "values": {"band_gap_eV": 2.7, "gap_type": "indirect", "valence_top_at": "Γ", "conduction_bottom_at": "zone-boundary point k = (0, 0, 1)", "least_direct_gap_eV": 2.75, "least_direct_gap_at": "Γ", "band_gap_with_spin_orbit_eV": 2.68}, "structure": {"cell": {"a": 7.383, "c": 9.322}, "sites": [["Rb", "4d", 0, 0.5, 0.25], ["Ti", "2a", 0, 0, 0], ["Br", "8h", 0.244, 0.244, 0], ["F", "4e", 0, 0, 0.195]], "relaxed_in": "r²SCAN+rVV10", "starting_structure": "a calculated one, made by putting other elements into a structure from the Materials Project or the Crystallography Open Database and relaxing it with the learned potential PET-OMat"}, "ground_state": {"method": "r²SCAN+rVV10", "program": "dft", "energy_above_hull_meV_per_atom": 34, "band_gap_eV": 1.77, "magnetic_order": "none"}, "notes_on_the_results": {"notes": ["The gap with spin–orbit coupling is HSE06's, less the 0.02 eV that the coupling takes from the gap in r²SCAN on this structure."]}, "run_times": {"this_property": ["HSE06 single point with band energies (9 atoms, 45 k-points, bands at 4 k-points): 11 s on 16 vCPUs (Intel Xeon).", "r²SCAN single point, 2 runs (9 atoms): 7 s (45 k-points) and 12 s (144 k-points) on 4 vCPUs (Intel Xeon).", "r²SCAN single point with band energies, 2 runs (9 atoms, 45 k-points): 6 s (bands at 6 k-points) and 9 s (bands at 37 k-points) on 4 vCPUs (Intel Xeon).", "r²SCAN+SOC single point with band energies (9 atoms, 45 k-points, with a search for the band edges over many further k-points): 11 s on 16 vCPUs (Intel Xeon).", "Together these used 8.1 vCPU-minutes.", "Of these, the runs added for a study of the band edges with spin–orbit coupling (methods run: r²SCAN, r²SCAN+SOC) used 5.2 vCPU-minutes.", "A calculation may also rest on runs that weren't added for it."]}}